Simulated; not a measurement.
{"formula": "La2Co2SiC", "space_group": "Immm", "property": "plasma frequency and Fermi velocity", "method": {"name": "r²SCAN", "program": "The DFT code and BoltzTraP2 26.3.1", "known_error": "In our tests on 28 metals, its plasma frequencies missed the measured ones by 13% in the median and were mostly too high, most of all in the magnets Fe and FeSn, at 1.7 and 2.6 times the measured."}, "notes": ["BoltzTraP2 interpolated the bands from 5682 irreducible k-points. The sums over the Fermi surface are at 300 K, without spin–orbit coupling, averaged over magnetic domains. The plasma frequency is Drude's, unscreened. All electrons are taken to have one mean free path λ, which isn't calculated. Correlations that make electrons heavier are left out.", "These are the figures of the magnetic order that is given, and can change much with that order.", "The remaining notes are on the crystal's structure and ground state.", "r²SCAN puts the magnetic metals Cr, Fe and Co too low in energy beside many of their compounds, so one that has been made can seem unstable, most of all where that element is among its competing phases.", "r²SCAN can give a metal moments that are too large, or that the real one lacks, and can choose the wrong order."], "structure": {"cell": {"a": 4.019, "b": 5.975, "c": 9.189}, "sites": [["La", "4i", 0, 0, 0.3102], ["Co", "4g", 0, 0.2035, 0], ["Si", "2b", 0, 0.5, 0.5], ["C", "2d", 0.5, 0, 0.5]], "relaxed_in": "r²SCAN", "starting_structure": "a guess, made by putting other elements into another crystal's structure, and relaxing or resizing it with learned potentials"}, "values": {"plasma_frequency_eV": 2.02, "rms_fermi_velocity_1e5_m_per_s": 2.33, "resistivity_times_mean_free_path_1e-16_ohm_m2": 32.2, "lowest_plasma_frequency_eV": 1.29, "highest_plasma_frequency_eV": 2.83, "resistivity_times_mean_free_path_along_best_axis_1e-16_ohm_m2": 18.3, "resistivity_times_mean_free_path_along_worst_axis_1e-16_ohm_m2": 58.3}, "ground_state": {"method": "r²SCAN", "program": "dft", "energy_above_hull_meV_per_atom": 6, "magnetic_order": "antiferromagnetic"}, "notes_on_the_results": {"notes": ["The plasma frequency is 2.83 eV along a, 1.60 along c and 1.29 along b, with a root mean square of 2.02. On their own k-mesh, these sums have 0.53 states per eV and atom at the Fermi level.", "The resistivity times λ is 18.3 × 10⁻¹⁶ Ω m² along a, 46.8 along c and 58.3 along b, with a harmonic mean of 32.2."]}, "run_times": {"this_property": ["r²SCAN single point with band energies, 21 runs (12 atoms, 432 k-points, spin-polarised): from 44 s (bands at 114 k-points) to 87 s (bands at 509 k-points) on 16 vCPUs (AMD EPYC), summing to 22 min.", "BoltzTraP2, band interpolation and Boltzmann transport, 4 runs (12 atoms): from 3 s (12 bands, 114 irreducible k-points) to 20 s (14 bands, 2,037 irreducible k-points) on 4 vCPUs (Intel Xeon), summing to 32 s.", "BoltzTraP2, band interpolation and Boltzmann transport (12 atoms, 14 bands, 5,682 irreducible k-points): 96 s on 32 vCPUs (AMD EPYC).", "Together these used 6.8 vCPU-hours."]}}